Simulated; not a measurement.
{"material": "amorphous Hf₈₀Si₁₅Al₅ oxide", "family": "amorphous high-κ oxides", "design": {"base": "Hf", "second": "Al", "second_percent": 5, "third": "Si", "third_percent": 15, "fourth": null, "fourth_percent": 0, "nitrogen": 0}, "nominal_atomic_percent": {"Al": 1.68, "Hf": 26.89, "O": 66.39, "Si": 5.04}, "method": "The learned potential PET-MAD-S 1.6 cooled 6 melts of about 101 atoms (starting temperature 4100 to 4400 K) at 91 to 98 K/ps, with its pressure corrected to DFT's, to 45% of their starting temperature, and then to 300 K in a few ps. r²SCAN+rVV10 then relaxed each glass's atoms and volume at 0 K. Springs kept the hot anions from pairing. So fast a quench leaves more disorder than a real glass has, and the composition may really crystallise or unmix. VASP then calculated the cells in r²SCAN+rVV10 at one k-point, without spin. A cell counts as relaxed if no force is over 0.15 eV/Å. A learned potential proposes how the ions follow a strain or a field, and directions in which it slides are pinned. That can leave one cell's modulus a fifth too high. The moduli are Voigt's averages, an upper bound. Neighbours are counted within 1.32 times the cation's usual distance to its three nearest anions, and their means are over the cations. The mean bond length averages each kind of bond's median. The formation energy is from the elements' crystals and molecules, whose runs had their own cutoff and k-meshes, with no correction. The electrons' responses are plain r²SCAN's. The spectrum is of independent electrons on a finer mesh, with the empty bands raised by HSE06's shift. Tauc's line is fitted where α is 30,000 to 200,000 per cm, and no gap is given where it ends well below the cells' lowest transitions. The index is at 633 nm, from ε∞ in a finite field, with that spectrum's dispersion.", "check_against_measurements": {"summary": "Against measurements on dense films and bulk glasses of oxides and oxynitrides, this method's mean error, and its root-mean-square error in a change, were: density 1% low and 5% (45 cases); Young's modulus 18% low and 21% (29 cases); index 1% high and 3% (34 cases); dielectric constant κ 3% low and 37% (76 cases); Tauc gap 13% low and 23% (31 cases, and 1 with no value). Over amorphous materials of all sorts, they were 1% high and 2% for 50 bond lengths, and 1% high and 13% for 53 coordination numbers. No formation energy or thermal conductivity was compared.", "properties": {"density": {"bar": "met", "least_change_taken_as_resolved": "12%"}, "Young's modulus": {"bar": "missed, with an error in a change of 21% (23% among films), against a bar of 11% and 64% for predicting no change", "least_change_taken_as_resolved": "26%"}, "refractive index": {"bar": "missed, with an error in a change of 4.1% among films, against a bar of 3.5% and 19% for predicting no change", "least_change_taken_as_resolved": "7%"}, "dielectric constant κ": {"bar": "missed, with an error in a change of 37% (45% among films), against a bar of 15% and 90% for predicting no change", "least_change_taken_as_resolved": "57%"}, "Tauc gap": {"bar": "missed, with an error in a change of 23%, against a bar of 9% and 39% for predicting no change", "least_change_taken_as_resolved": "26%"}, "mean bond length": {"bar": "missed, with an error in a change of 2.7% among films, against a bar of 2% and 22% for predicting no change", "least_change_taken_as_resolved": "4%"}, "mean coordination number": {"bar": "missed, with an error in a change of 13% (15% among films), against a bar of 10% and 69% for predicting no change", "least_change_taken_as_resolved": "17%"}}}, "density_g_per_cm3": {"mean": 8.164, "standard_error": 0.051, "cells": 6}, "youngs_modulus_gpa": {"mean": 133.15, "standard_error": 3.478, "cells": 6}, "refractive_index": {"mean": 1.994, "standard_error": 0.008, "cells": 4}, "static_dielectric_constant": {"mean": 15.504, "standard_error": 0.282, "cells": 4}, "tauc_gap_ev": {"mean": 5.647, "standard_error": 0.044, "cells": 4}, "mean_coordination": {"mean": 5.907, "standard_error": 0.043, "cells": 6}, "mean_bond_length_angstrom": {"mean": 2.043, "standard_error": 0.003, "cells": 6}, "formation_energy_ev_per_atom": {"mean": -3.574, "standard_error": 0.004, "cells": 6}, "reuss_lower_bound_on_youngs_modulus_gpa": 104.419, "neighbours": {"Al": {"O": {"number": 4.9, "median_distance_angstrom": 1.84}}, "Hf": {"O": {"number": 6.307, "median_distance_angstrom": 2.104}}, "O": {"Al": {"number": 0.122, "median_distance_angstrom": 1.84}, "Hf": {"number": 2.551, "median_distance_angstrom": 2.104}, "Si": {"number": 0.318, "median_distance_angstrom": 1.636}}, "Si": {"O": {"number": 4.129, "median_distance_angstrom": 1.636}}}, "spectrum": {"note": "Near and below the gap it includes the defect states that so fast a quench leaves.", "photon_energy_ev": [4.6, 5.1, 5.6, 6.1, 6.6, 7.1, 7.6, 8.1, 8.6], "epsilon_2": [0.0, 0.0, 0.034, 0.283, 1.121, 2.422, 3.676, 4.385, 4.598]}, "notes_on_the_results": {"remarks": ["HSE06's highest filled and lowest empty levels at Γ, which may be a defect's, lie 5.37, 5.49, 5.28, 5.50 eV apart in the cells. It puts the six levels on each side of the gap 1.12 eV further apart, on average, than r²SCAN does.", "Tauc's line is fitted to the cells' mean r²SCAN spectrum of independent electrons, raised by that much, where α is 30,000 to 200,000 cm⁻¹. α first reaches 10,000 cm⁻¹ at 5.80 eV and 100,000 cm⁻¹ at 6.45 eV.", "The cells' own indices are 1.990, 2.014, 1.976, 1.995, and those cells' mean density is 8.155 g/cm³."]}, "run_times": ["melt and quench on the learned potential PET-MAD-S 1.6 (with VASP's single points, to correct its pressure), 6 runs (101 to 102 atoms): 6,762 to 8,358 s each on 4 vCPUs (AMD EPYC).", "r²SCAN+rVV10 relaxation in VASP, 6 runs (101 to 102 atoms): 305 to 486 s each on 16 vCPUs (AMD EPYC, Intel Xeon).", "r²SCAN response to a field in VASP, 4 runs (101 atoms): 855 to 2,008 s each on 16 vCPUs (AMD EPYC, Intel Xeon).", "r²SCAN+rVV10 force constants in VASP, 4 runs (101 atoms): 581 to 911 s each on 16 vCPUs (AMD EPYC).", "r²SCAN+rVV10 elastic constants in VASP, 6 runs (101 to 102 atoms): 770 to 1,486 s each on 16 vCPUs (AMD EPYC, Intel Xeon).", "HSE06 levels in VASP, 4 runs (101 atoms): 172 to 290 s each on 16 vCPUs (AMD EPYC, Intel Xeon).", "r²SCAN optical spectrum in VASP, 4 runs (101 atoms): 489 to 1,071 s each on 16 vCPUs (AMD EPYC, Intel Xeon)."]}